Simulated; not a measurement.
{"property": "core-level binding energies and their shifts (XPS)", "surface": "α-cristobalite SiO₂(101) with 4.9 single silanols per nm²", "species": "SiHMe(OEt)2 (diethoxy(methyl)silane), adsorbed whole. No atom of it is within bonding distance of the surface. It accepts 2 hydrogen bonds.", "structure_from": "r²SCAN+rVV10 in our DFT code relaxed it, after a search with a learned potential. It's the lowest structure found in which the adsorbate stays whole, and its reactions, which may lead lower, weren't searched for. In that functional it lies at -1.05 eV from the clean slab and the free adsorbate.", "series": ["Core levels after adsorption of SiHMe(OEt)2 on the metals, nitrides and oxides that meet in selective deposition, changing the surface"], "slab": "The slab was cut from the bulk crystal, with two sheets of tetrahedra. Its lowest layers are held at the bulk's places, and their cut bonds are capped with H. Its top was annealed with the learned potential PET-MAD-S 1.6, and r²SCAN+rVV10 then chose among several forms. Here its cell has 66 O, 33 Si, 30 H and 5 C in all, on 1.63 nm², which makes 0.61 of the added species per nm².", "definition": "A binding energy is the energy that takes one electron out of that atom's core shell, with the other electrons relaxed and the nuclei held, as in the main line of an X-ray photoelectron spectrum (XPS). It counts from the clean face's vacuum level, with the substrate's own lines held where they are on the clean face, as spectra are aligned in practice. A measured spectrum counts from the sample's Fermi level, and so lies several eV lower, so it's the distances between the lines here, the substrate's included, that compare with one. A shift is this line less the other, so that a positive one is a higher binding energy. Its initial-state part is the change in the depth of the shell's Kohn–Sham level without a hole, and its final-state part is the rest, which is negative where the hole is better screened. Satellites, multiplets and vibrations are left out.", "method": "Plane-wave PAW DFT in VASP 6.6.1, in r²SCAN, HSE06 and PBEsol, all on that one structure, with a cutoff of 450 eV, real-space projectors, Gaussian smearing of 0.05 eV, the Γ point, and the Coulomb kernel cut off across the vacuum. The PAW files are O, Si_GW, H and C. Each energy is the difference of two self-consistent total energies, with and without the hole (ΔSCF). The hole is spherical and has no spin, and the rest of the core is frozen. The runs have no spin. The electron leaves the slab. Our own classical correction turns the thin slab, with a hole in every cell, into a thick solid with one hole. It treats the hole as a charge in a layered dielectric (after Komsa and Pasquarello, Phys. Rev. Lett. 110, 095505, 2013), whose permittivity is the slab's own answer to a field in r²SCAN. With a hole the bands' fillings are held, with few or no empty bands, so VASP's warnings of too few bands and of their order are expected. The energy is minimised until a step gains under 3 meV, or for at most 16 steps (twice, if those still gain over 30), in PBEsol from the ground state's orbitals, and then in each other functional from the last one's. That aims at the state which grows out of the ground state, though where the hole pulls an empty level down, electrons can drift into it. Charges are Bader's, from critic2, and count the hole's own. They're only a rough guide to a shift, since a hole makes its atom's basin swell, and the border between two atoms of one element moves easily. So a species' gain of Bader electrons overstates what the hole draws from the slab, most of all where its atom is bonded to the surface. A bond here is a distance within about 0.4 Å of the sum of two covalent radii.", "scale": "The calculation gives only differences, so each functional is made to match one measured line of each element, which no shift depends on: Si 2p3/2 at 107.1 eV in SiH4 gas (our estimate from the 107.3 eV that Ozaki et al., 2016 give for Si 2p, which we take for the doublet's centre); O 1s at 539.9 eV in H2O gas (as given by Ozaki et al., 2016); C 1s at 290.84 eV in CH4 gas (as given by Wang and Chong, 2025).", "known_errors": "Our lab check was on OH, water and small molecules on oxides, half of them on TiO₂. r²SCAN missed 14 measured shifts between two lines of one element in one sample by 0.30 eV on average, or 11% of their mean size (HSE06 by 0.31 eV and PBEsol by 0.29 eV), and by 1.1 at most, and had the right sign in 14 of the 14 of 0.2 eV or more. It missed 4 distances between lines of unlike elements by 0.34 eV on average, or 0.16% (HSE06 by 0.26 eV and PBEsol by 0.53 eV), and by 0.5 at most. That met our own marks. It had no case like this one, with such a species on this sort of substrate, so these values' errors may be larger. On the molecules by which we chose the PAW files, r²SCAN's shifts differed on average from those of all-electron PySCF, whose whole core relaxes, by 0.18 eV for Si (7%; 6 molecules; 0.11 eV in the final-state part alone), 0.03 eV for O (2%; 8 molecules; 0.05 eV in the final-state part alone) and 0.05 eV for C (1%; 10 molecules; 0.03 eV in the final-state part alone). In tests on a few insulators and semiconductors, a line moved by 0.03 eV on average and 0.16 at most with the holes twice as far apart, at the same coverage (21 holes, in PBEsol); by 0.03 eV on average and 0.10 at most with a thicker slab (9 holes, in PBEsol); by 0.01 eV on average and 0.08 at most with a finer k-mesh (15 holes, in PBEsol); by 0.03 eV on average and 0.13 at most with a cutoff of 600 eV and exact projectors (9 holes, in r²SCAN). Between our thin slabs of one compound, the distance of the substrate's own lines from each other varies by up to about 0.4 eV (0.7 in SrTiO₃). No shift of a surface species from a free molecule was checked against measurements, and such a one also has the error of the face's vacuum level. The lines are for this coverage, and include the field of the species in the other cells. In three PBEsol tests outside metals, a quarter of the coverage moved a line by 0.14 to 0.37 eV, or 14 to 27% of the species' change to the vacuum level. A line also depends on its structure: bonds 0.02 Å shorter moved one molecule's Hf 4f by 0.22 eV.", "substrate": {"about": "Its own lines are of a hole on one atom near the clean slab's middle, which is only 4 Å under its outermost atoms, moved by their initial-state shifts to the mean of that element's atoms there.", "binding_energy_eV": {"Si 2p3/2": {"r²SCAN": 108.64, "HSE06": 108.69, "PBEsol": 108.4}, "O 1s": {"r²SCAN": 537.97, "HSE06": 537.95, "PBEsol": 537.94}}, "electronic_permittivity_in_the_slab's_middle_in_r²SCAN": 2.2, "change_of_the_vacuum_level_from_the_clean_face's_in_r²SCAN_eV": -0.62}, "lines": [{"line": "Si 2p3/2", "atom": "Si1", "which_is": "Si in SiHMe(OEt)2 (which has no bond to the surface), bonded to H, 2 O and C", "atoms_like_it_with_itself": 1, "bond_lengths_ang": {"H": [1.49], "O": [1.65, 1.65], "C": [1.84]}, "height_over_the_clean_face's_outermost_heavy_atom_ang": 2.3, "binding_energy_eV": {"r²SCAN": 107.56, "HSE06": 107.6, "PBEsol": 107.45}, "shifts": [{"from": "the substrate's own line", "eV": {"r²SCAN": -1.09, "HSE06": -1.09, "PBEsol": -0.95}, "initial-state_part_in_r²SCAN_eV": -0.97, "final-state_part_in_r²SCAN_eV": -0.12}, {"from": "free SiHMe(OEt)2's Si bonded to H, 2 O and C", "eV": {"r²SCAN": 0.59, "HSE06": 0.6, "PBEsol": 0.55}, "initial-state_part_in_r²SCAN_eV": 1.19, "final-state_part_in_r²SCAN_eV": -0.6}], "in_r²SCAN": {"bader_charge_without_and_with_the_hole_e": [2.96, 2.55], "species'_gain_of_bader_electrons_with_the_hole": 0.06, "correction_for_the_hole's_images_already_included_eV": 2.29}}, {"line": "O 1s", "atom": "O2", "which_is": "O in SiHMe(OEt)2 (which has no bond to the surface), bonded to C and Si", "atoms_like_it_with_itself": 2, "bond_lengths_ang": {"C": [1.45], "Si": [1.65]}, "hydrogen_bonds": ["accepted from O, 1.80 Å from the H"], "height_over_the_clean_face's_outermost_heavy_atom_ang": 1.6, "binding_energy_eV": {"r²SCAN": 538.2, "HSE06": 538.17, "PBEsol": 538.26}, "shifts": [{"from": "the substrate's own line", "eV": {"r²SCAN": 0.22, "HSE06": 0.22, "PBEsol": 0.32}, "initial-state_part_in_r²SCAN_eV": 0.34, "final-state_part_in_r²SCAN_eV": -0.12}, {"from": "free SiHMe(OEt)2's O bonded to C and Si", "eV": {"r²SCAN": 0.58, "HSE06": 0.57, "PBEsol": 0.54}, "initial-state_part_in_r²SCAN_eV": 1.34, "final-state_part_in_r²SCAN_eV": -0.76}], "in_r²SCAN": {"bader_charge_without_and_with_the_hole_e": [-1.39, -0.8], "species'_gain_of_bader_electrons_with_the_hole": 0.07, "correction_for_the_hole's_images_already_included_eV": 2.25}}, {"line": "C 1s", "atom": "C3", "which_is": "C in SiHMe(OEt)2 (which has no bond to the surface), bonded to 3 H and Si", "atoms_like_it_with_itself": 1, "bond_lengths_ang": {"H": [1.09, 1.09, 1.09], "Si": [1.84]}, "height_over_the_clean_face's_outermost_heavy_atom_ang": 1.8, "binding_energy_eV": {"r²SCAN": 290.18, "HSE06": 290.22, "PBEsol": 290.21}, "shifts": [{"from": "free SiHMe(OEt)2's C bonded to 3 H and Si", "eV": {"r²SCAN": 0.16, "HSE06": 0.17, "PBEsol": 0.13}, "initial-state_part_in_r²SCAN_eV": 0.82, "final-state_part_in_r²SCAN_eV": -0.66}], "in_r²SCAN": {"bader_charge_without_and_with_the_hole_e": [-0.78, -1.45], "species'_gain_of_bader_electrons_with_the_hole": 0.04, "correction_for_the_hole's_images_already_included_eV": 2.25}}, {"line": "C 1s", "atom": "C4", "which_is": "C in SiHMe(OEt)2 (which has no bond to the surface), bonded to 2 H, O and C", "atoms_like_it_with_itself": 2, "bond_lengths_ang": {"H": [1.09, 1.1], "O": [1.45], "C": [1.51]}, "height_over_the_clean_face's_outermost_heavy_atom_ang": 1.9, "binding_energy_eV": {"r²SCAN": 292.37, "HSE06": 292.41, "PBEsol": 292.31}, "shifts": [{"from": "free SiHMe(OEt)2's C bonded to 2 H, O and C", "eV": {"r²SCAN": 0.2, "HSE06": 0.21, "PBEsol": 0.15}, "initial-state_part_in_r²SCAN_eV": 0.87, "final-state_part_in_r²SCAN_eV": -0.67}], "in_r²SCAN": {"bader_charge_without_and_with_the_hole_e": [0.47, -0.58], "species'_gain_of_bader_electrons_with_the_hole": 0.05, "correction_for_the_hole's_images_already_included_eV": 2.25}}, {"line": "C 1s", "atom": "C5", "which_is": "C in SiHMe(OEt)2 (which has no bond to the surface), bonded to 3 H and C", "atoms_like_it_with_itself": 2, "bond_lengths_ang": {"H": [1.09, 1.09, 1.09], "C": [1.51]}, "height_over_the_clean_face's_outermost_heavy_atom_ang": 1.7, "binding_energy_eV": {"r²SCAN": 290.55, "HSE06": 290.56, "PBEsol": 290.52}, "shifts": [{"from": "free SiHMe(OEt)2's C bonded to 3 H and C", "eV": {"r²SCAN": -0.08, "HSE06": -0.08, "PBEsol": -0.13}, "initial-state_part_in_r²SCAN_eV": 0.64, "final-state_part_in_r²SCAN_eV": -0.72}], "in_r²SCAN": {"bader_charge_without_and_with_the_hole_e": [0.0, -1.1], "species'_gain_of_bader_electrons_with_the_hole": 0.05, "range_of_the_like_atoms'_initial-state_shifts_from_this_one_eV": [0.0, 0.05], "correction_for_the_hole's_images_already_included_eV": 2.24}}], "agreement_of_the_functionals": {"shifts_whose_sign_they_agree_on": 6, "shifts_whose_sign_they_disagree_on": 0, "other_shifts_within_0.1_eV_of_zero_in_one_or_more": 1, "their_mean_span": "0.07 eV, or 16% of the shifts' mean size"}, "clean_face's_top_atoms'_binding_energies_in_r²SCAN_eV": ["O bonded to H and Si, 0.3 Å deep: 538.52", "Si bonded to 4 O, 1.4 Å deep: 108.74", "O bonded to 2 Si, 1.3 Å deep: 538.13", "Si bonded to 4 O, 1.8 Å deep: 108.64", "O bonded to 2 Si, 1.9 Å deep: 538.04", "Si bonded to 4 O, 2.3 Å deep: 108.73", "O bonded to 2 Si, 2.9 Å deep: 537.98", "Si bonded to 4 O, 2.9 Å deep: 108.63"], "structure": {"about": "In Å, with z along the outward normal. The atoms with lines are numbered, and the rest of the species and the slab's nearest atoms follow.", "cell_ang": [[12.857, 0.0, 0.0], [-2.052, 12.692, 0.0], [0.0, 0.0, 22.0]], "atoms": ["Si1 0.00 0.00 0.00", "O2 1.47 -0.16 -0.74", "C3 -0.72 1.60 -0.53", "C4 2.33 -1.28 -0.43", "C5 3.77 -0.89 -0.61", "H 0.25 -0.12 1.46", "H -0.05 2.43 -0.27", "H -1.68 1.78 -0.04", "H -0.89 1.63 -1.61", "H 4.42 -1.74 -0.37", "H 4.03 -0.06 0.05", "H 3.97 -0.61 -1.64", "H 2.06 -2.11 -1.09", "H 2.14 -1.59 0.61", "C -2.26 -3.13 0.46", "C -0.90 -2.55 0.17", "O -1.04 -1.22 -0.39", "H -2.86 -3.21 -0.44", "H -2.80 -2.50 1.18", "H -2.15 -4.13 0.89", "H -0.30 -2.49 1.08", "H -0.36 -3.17 -0.56", "H -2.36 -1.23 -1.54", "H 2.16 1.04 -1.89", "O 0.61 -4.60 -2.29", "O -1.53 0.37 -3.62", "O 3.30 -0.51 -4.11", "H -1.84 -4.77 -2.27", "H 6.09 0.84 -2.19", "O 2.18 -2.88 -3.62", "O -3.09 -1.24 -2.20", "O -2.74 -4.91 -2.57", "O 2.49 1.59 -2.63", "O 6.45 -1.61 -2.62", "O -0.34 2.66 -4.24", "H -0.02 4.70 -2.34", "Si -0.51 1.10 -4.63", "H 0.88 -5.52 -2.20", "Si 2.44 0.87 -4.08", "O -0.94 4.72 -2.65", "O 6.22 1.79 -2.22", "Si 3.21 -2.06 -4.56", "Si 0.91 -3.87 -3.72", "O 4.69 -2.66 -4.32", "Si -1.18 4.03 -4.11", "H 7.35 -1.60 -2.27"]}, "run_times": ["the ground state of a slab in VASP, in PBEsol and then r²SCAN and then HSE06, with its answer to a field (134 atoms): 1,322 s on 16 vCPUs (AMD EPYC).", "a core hole of a slab in VASP, in PBEsol and then r²SCAN and then HSE06, 5 runs (134 atoms): 663 to 765 s each on 16 vCPUs (AMD EPYC, Intel Xeon)."]}